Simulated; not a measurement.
{"formula": "Mg3Mo2Al18", "space_group": "Fd-3m", "property": "electric field gradients and quadrupole couplings", "method": {"name": "r²SCAN", "program": "dft", "known_error": "In our tests on 74 crystals, 83 quadrupole couplings of various elements lay typically 10% from the measured ones, and within 25% four times in five, though small ones can be far off."}, "notes": ["The gradients are for atoms at rest. Vzz is the tensor's principal value of largest size. A coupling is the size of eQVzz/h, for the isotope's tabulated quadrupole moment Q (Stone, IAEA, INDC(NDS)-0833, 2021). A site's number counts its element's sites in the structure's order."], "caution": "Some of these results are doubtful; see the notes after them.", "structure": {"origin_choice": 2, "cell": {"a": 14.565}, "sites": [["Mg", "8a", 0.125, 0.125, 0.125], ["Mg", "16c", 0, 0, 0], ["Mo", "16d", 0.5, 0.5, 0.5], ["Al", "48f", 0.4837, 0.125, 0.125], ["Al", "96g", 0.0588, 0.0588, 0.3238]], "relaxed_in": "r²SCAN", "starting_structure": "a calculated one from the Materials Project"}, "values": {"sites": {"Mg1": {"Vzz_1e21_V_per_m2": 0.0}, "Mg2": {"Vzz_1e21_V_per_m2": 0.04, "asymmetry": 0.0, "isotope": "25Mg", "quadrupole_coupling_size_MHz": 0.196, "highest_NQR_line_MHz": 0.059}, "Mo": {"Vzz_1e21_V_per_m2": -2.11, "asymmetry": 0.0, "isotope": "95Mo", "quadrupole_coupling_size_MHz": 1.13, "highest_NQR_line_MHz": 0.338}, "Al1": {"Vzz_1e21_V_per_m2": -4.24, "asymmetry": 0.16, "Vzz_axis": "along ⟨110⟩ (towards a neighbouring Mo)", "isotope": "27Al", "quadrupole_coupling_size_MHz": 15.0, "highest_NQR_line_MHz": 4.49}, "Al2": {"Vzz_1e21_V_per_m2": 1.15, "asymmetry": 0.48, "Vzz_axis": "along ⟨110⟩", "isotope": "27Al", "quadrupole_coupling_size_MHz": 4.08, "highest_NQR_line_MHz": 1.17}}}, "ground_state": {"method": "r²SCAN", "program": "dft", "energy_above_hull_meV_per_atom": 0, "magnetic_order": "none"}, "notes_on_the_results": {"notes": ["At Al2, a coarser mesh of k-points changes the gradient by 5%.", "By Löwdin's projections, Al1's p orbital along the axis of Vzz holds 0.80 electrons, and the two across it 0.64 each on average; Al2's p orbital along the axis of Vzz holds 0.78 electrons, and the two across it 0.78 each on average. These counts move charge from anions to cations, so they compare only between sites with like neighbours, and to about 0.03 electron. In our tests an imbalance of under 0.2 electron followed the gradient poorly.", "At Mg2 and Mo, a coarser mesh of k-points may change the gradient by up to a quarter, or by 0.04 × 10²¹ V/m² where it is small."]}, "run_times": {"this_property": ["r²SCAN single point with electric field gradients, 2 runs (46 atoms): 7 s (5×5×5 k-mesh) and 10 s (4×4×4 k-mesh) on 16 vCPUs (AMD EPYC).", "r²SCAN single point (46 atoms, 5×5×5 k-mesh): 17 s on 16 vCPUs (AMD EPYC).", "Together these used 9.1 vCPU-minutes."]}}